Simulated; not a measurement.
{"formula": "C13H15ClO", "space_group": "P-1", "property": "effective masses", "method": {"name": "r²SCAN+rVV10 without spin–orbit coupling or phonons, as the bare bands' conductivity masses, averaged over each edge's carriers at 300 K", "program": "The DFT code and BoltzTraP2 26.3.1"}, "notes": ["A carrier's mass is the harmonic mean over directions.", "The distance to the next band is the least at one k-point, among the states within 0.1 eV of the edge.", "A density-of-states mass gives the effective density of states at 300 K, and can lie under the conductivity mass where a band isn't parabolic.", "Values are capped at 50 mₑ. A heavier mass is only rough, and the interpolation's noise can make it far too light.", "Coordinates of k are in the reciprocal axes of the conventional cell.", "The remaining notes are on the crystal's structure and ground state.", "In a crystal of molecules, the gap in r²SCAN+rVV10 was typically 35 to 45% narrower than by G₀W₀ in our tests."], "values": {"electron_mass_mₑ": 5.7, "electron_masses_by_direction_mₑ": {"at 19° from [111]": 3.2, "at 7° from [01−1]": 5.3, "at 20° from a": 42}, "electron_density_of_states_mass_mₑ": 5.8, "effective_density_of_conduction_states_at_300_K_per_cm3": 3.5e+20, "conduction_bottom_at": "zone-boundary point k = (0.5, −0.5, 0)", "distance_to_the_next_conduction_band_eV": 0.09, "hole_mass_mₑ": 12, "hole_masses_by_direction_mₑ": {"at 4° from [111]": 6.3, "at 9° from [1−11]": 12, "at 26° from a": "over 50"}, "hole_density_of_states_mass_mₑ": 9.4, "effective_density_of_valence_states_at_300_K_per_cm3": 7.2e+20, "valence_top_at": "zone-boundary point k = (0.5, 0, 0)", "distance_to_the_next_valence_band_eV": 0.0}, "structure": {"cell": {"a": 5.587, "b": 9.817, "c": 10.86, "alpha": 100.47, "beta": 102.36, "gamma": 103.53}, "sites": [["C", "2i", 0.0215, 0.103, 0.344], ["C", "2i", 0.0312, 0.0546, 0.2169], ["C", "2i", 0.0949, 0.6319, 0.8726], ["C", "2i", 0.0983, 0.5106, 0.7637], ["C", "2i", 0.1738, 0.5777, 0.3111], ["C", "2i", 0.1835, 0.0417, 0.8724], ["C", "2i", 0.1996, 0.9423, 0.6178], ["C", "2i", 0.2449, 0.4135, 0.8232], ["C", "2i", 0.2368, 0.5778, 0.6718], ["C", "2i", 0.3449, 0.7239, 0.9579], ["C", "2i", 0.3588, 0.8131, 0.0705], ["C", "2i", 0.4147, 0.0366, 0.709], ["C", "2i", 0.411, 0.0888, 0.8374], ["H", "2i", 0.1675, 0.663, 0.3896], ["H", "2i", 0.1626, 0.3715, 0.8962], ["H", "2i", 0.1766, 0.0803, 0.9713], ["H", "2i", 0.2051, 0.0943, 0.1896], ["H", "2i", 0.1413, 0.6505, 0.6299], ["H", "2i", 0.203, 0.9033, 0.5185], ["H", "2i", 0.1808, 0.8107, 0.0967], ["H", "2i", 0.2823, 0.5107, 0.3537], ["H", "2i", 0.2357, 0.3221, 0.746], ["H", "2i", 0.2762, 0.6272, 0.248], ["H", "2i", 0.2357, 0.4917, 0.592], ["H", "2i", 0.4462, 0.4709, 0.8687], ["H", "2i", 0.4357, 0.6371, 0.7209], ["H", "2i", 0.4113, 0.9275, 0.3197], ["H", "2i", 0.4836, 0.2867, 0.0697], ["O", "2i", 0.1056, 0.3475, 0.1111], ["Cl", "2i", 0.2899, 0.2243, 0.4559]], "relaxed_in": "r²SCAN+rVV10", "starting_structure": "a measured one from the Crystallography Open Database"}, "ground_state": {"method": "r²SCAN+rVV10", "program": "dft", "energy_above_hull_meV_per_atom": 155, "magnetic_order": "none"}, "notes_on_the_results": {"notes": ["Holes, whose edge lies at the zone-boundary point k = (0.5, 0, 0): 6.35 mₑ at 4° from [111], 11.6 at 9° from [1−11] and 62 at 26° from a, with a harmonic mean of 11.5. Their density-of-states mass, with all bands and valleys, is 9.38 mₑ. At the edge's own wavevector, the next band lies 0.08 eV lower. Among the states within 0.1 eV of the edge, that vertical distance falls to zero.", "The remaining notes are on the crystal's structure and ground state.", "Its volume ends 6% smaller than in the measured structure from which it began. The calculation leaves out thermal and zero-point expansion."], "on_the_method": {"known_error": "We have no test on crystals of molecules or on bands as narrow as its electrons' and holes', whose masses depend strongly on the functional, and whose real carriers often hop as small polarons."}}, "run_times": {"this_property": ["r²SCAN+rVV10 single point with band energies, 5 runs (60 atoms, 20 k-points): from 14 s (bands at 34 k-points) to 45 s (bands at 320 k-points) on 16 vCPUs (AMD EPYC), summing to 2.3 min.", "BoltzTraP2, band interpolation and Boltzmann transport (60 atoms, 6 bands, 345 irreducible k-points): 3 s on 4 vCPUs (AMD EPYC).", "Together these used 38 vCPU-minutes."]}}